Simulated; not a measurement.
{"formula": "Li2HfO3", "space_group": "C2/c", "property": "point defect", "of": {"defect": "Mn on Hf's site"}, "method": {"name": "r²SCAN supercell at one k-point, searched from several starting structures in PBEsol, relaxed in VASP, given its energies by single points in our DFT code, corrected for its size, and set against HSE06's band edges", "program": "VASP 6.6.1 for the supercells' structures, with our DFT code for their energies, our DFT code for the band edges and the permittivity, and pydefect 0.10.1 for the correction", "known_error": "Twenty-nine levels of Ti to Cu, nearly all in tetrahedral semiconductors, were 0.2 eV from measured ones on average, but both in gaps of over 3.5 eV were 0.8 too high; formation energies were 0.5 eV off for Schottky and Frenkel pairs, nearly all in halides, and a like calculation of neutral oxygen vacancies was 0.8 eV off. All those tests but the oxygen vacancies' had VASP's energies for the supercells, and not our DFT code's. The cells weren't relaxed again in our DFT code, which would usually change the energies only slightly. A capture's relaxation and emission peak are more sensitive to that."}, "notes": ["Charges from +3 to −3 were calculated, in a supercell of 96 atoms whose images lie 10.7 Å apart. There, at one mean-value k-point, away from Γ, VASP relaxed 43 defect structures with PBEsol, and then, with r²SCAN, the best at each charge that the defect held. A relaxation stops, often at its first step in the second functional, once it is predicted to gain under 4 meV more in the first or 8 meV in the second, and that gain is counted. One that runs out of steps may have up to 50 meV left. The size correction (after Kumagai and Oba) uses a static permittivity of 19 to 47 by axis.", "The remaining notes are on the crystal's structure and ground state.", "The gap in r²SCAN is typically 20 to 30% too narrow, by our tests."], "caution": "Some of these results are doubtful; see the notes after them.", "structure": {"cell": {"a": 5.363, "b": 8.967, "c": 5.359, "beta": 112.29}, "sites": [["Li", "4e", 0, 0.2407, 0.25], ["Li", "4e", 0, 0.9249, 0.25], ["Hf", "4e", 0, 0.5913, 0.25], ["O", "4c", 0.25, 0.25, 0], ["O", "8f", 0.2298, 0.4243, 0.5135]], "relaxed_in": "r²SCAN", "starting_structure": "a calculated one from the Materials Cloud three-dimensional crystals database, as copied in the data set Massive Atomic Diversity"}, "values": {"host_band_gap_eV": 6.02, "stable_charges": [1, 0, -1, -2], "further_charges_may_be_stable": true, "transition_levels": [{"charges": "+1/0", "above_valence_band_eV": 0.66, "below_conduction_band_eV": 5.35}, {"charges": "0/-1", "above_valence_band_eV": 3.28, "below_conduction_band_eV": 2.74}, {"charges": "-1/-2", "above_valence_band_eV": 3.99, "below_conduction_band_eV": 2.03}], "formation_energy_with_fermi_level_at_valence_band_top_eV": {"+1": -0.15, "0": 0.51, "-1": 3.78, "-2": 7.77, "-3": 14.34}, "formation_energy_with_fermi_level_in_mid_gap_eV": 0.51, "growth_for_these_energies": {"favours_the_defect": "most", "chemical_potentials_from_elements_at_0_K_eV": {"Mn": -5.12, "Hf": -9.62}, "in_equilibrium_with": ["solid Li₂MnO₃ from the Materials Project"]}, "unpaired_electrons": {"+1": 2, "0": 3, "-1": 4, "-2": 5}, "capture_of_a_carrier": {"charge_before": -1, "captures": "hole", "zero_phonon_line_eV": 3.28, "relaxation_energy_eV": null, "mean_phonon_energy_meV": null, "huang_rhys_factor": null, "classical_barrier_to_nonradiative_capture_eV": null, "emission_peak_if_radiative_eV": null, "emission_width_at_300_K_eV": null}}, "ground_state": {"method": "r²SCAN", "program": "our DFT code", "energy_above_hull_meV_per_atom": 0, "magnetic_order": "none"}, "notes_on_the_results": {"notes": ["Aligned by the mean electrostatic potential, HSE06's valence-band top lies 0.75 eV below r²SCAN's, and its conduction-band bottom 0.30 eV above r²SCAN's, whose gap is 4.97 eV with the supercell's settings. These values leave out spin–orbit coupling, which narrows the ground state's gap by 0.02 eV. Unless it is said below, a deep level stays put while those edges move, so its depth changes by that edge's shift.", "The formation energies and levels are from single points in our DFT code with r²SCAN, at the same k-point, on the structures that VASP relaxed: the perfect cell's and the defect's at charges of +3, +2, +1, 0, −1, −2 and −3. The elements' energies are our DFT code's too, as the chemical potentials are. The structures, the spins, the orbitals that decide which states count and the relaxation that follows a capture are VASP's. So are r²SCAN's own gap and band edges above, and the energy by which the perfect crystal traps a carrier, which therefore compares only roughly with the energies here.", "At a charge of +3, it has 6 O at 1.75 to 2.06 Å, where Hf had 6 O at 2.06 to 2.11 Å. At a charge of +1, with two unpaired electrons and 81% of the atoms' spin on one Mn, it has 6 O at 1.84 to 2.01 Å, where Hf had 6 O at 2.06 to 2.11 Å. At a charge of 0, with three unpaired electrons and 96% of the atoms' spin on one Mn, it has 6 O at 1.91 to 1.98 Å, where Hf had 6 O at 2.06 to 2.11 Å. At a charge of −1, with four unpaired electrons and 95% of the atoms' spin on one Mn, it has 6 O at 1.91 to 2.14 Å, where Hf had 6 O at 2.06 to 2.11 Å. At a charge of −2, with five unpaired electrons and 93% of the atoms' spin on one Mn, it has 6 O at 2.10 to 2.21 Å, where Hf had 6 O at 2.06 to 2.11 Å.", "At a charge of −1 the defect can capture a hole from the valence-band top, which frees 3.28 eV. The energy that the atoms then give to phonons is too sensitive to the small forces that were left on the initial structure, so it isn't given, and nor is what follows from it. Any error in HSE06's gap passes into these energies. Transitions within Mn's own d or f shells weren't calculated. The hole is taken from its band's edge, though by this method it first traps itself in this crystal, by 0.77 eV, which would lower the zero-phonon line by as much.", "At a charge of +1 at least one starting structure didn't settle, or rearranged the whole cell, and is left out. Where Mn has a partly filled d or f shell, its levels are less sure, since r²SCAN misplaces such a shell. At a charge of +3 a state with two unpaired electrons lay lowest in PBEsol, but had some of its charge in a band. So the one that was kept, with no unpaired electrons, may be an excited state, and that charge more stable than it seems. Not every starting structure settled in the search for a distortion that traps an electron at a charge of +3, so a lower state at a charge of +2 may have been missed.", "These further numbers aren't settled. At a charge of +2 the search for a trapped electron found one that is bound by 5.66 eV, but its level reached the gap's other edge, where this method can't follow it. The distortion that traps the electron costs 0.34 eV, so that its light would peak at 0.02 eV.", "At a charge of +3, but for the move of the valence-band top to HSE06's, holes are bound hardly more deeply than in the perfect crystal, if at all, and may lie on the host. So that charge isn't counted. The charge +2 misses being stable by 0.41 eV. But its hole is taken to move with the valence-band top from r²SCAN to HSE06, which adds 0.75 eV, while those at +3 aren't, in much the same structure. So it may be stable, and its energy and levels aren't settled. Whether a charge more positive than +1 is stable isn't known, since that turns on an energy that this method can't give.", "These numbers aren't settled, and are only for information. With the Fermi level at the valence-band top, the formation energy came out at −0.46 eV at a charge of +3 and 0.10 eV at +2. Counted from the valence-band top, the runs put the level (+3/+1) at 0.15 eV.", "O₂ is taken as no richer than at 1000 K and 1 bar, and all else is at 0 K. With the Fermi level less than 0.15 eV above the valence-band top, or less than 2.23 eV below the conduction-band bottom, its energy is below zero, so it would form until it had pushed the Fermi level back.", "The level (+1/0) lies inside r²SCAN's own valence band, and would leave the gap if it moved with that edge to HSE06's. By this method, the last hole at a charge of +1 is bound hardly more deeply, if at all, than one that traps itself in the perfect crystal, which gains 0.77 eV with its self-interaction avoided. So it may belong or pass to the host, and that charge may not be stable. Only the nearest neighbours are listed, so longer bonds may be left out. HSE06 often makes so wide a gap too narrow, by a few tenths of an eV or, in the widest, by over 2 eV, so levels may lie further from one edge or both than is given, and one just inside the true gap may be missed. The edges' error also passes into the formation energies of charged states, and of those with a shallow or localised carrier."]}, "run_times": {"this_property": ["Our DFT code, r²SCAN single point, 9 runs: from 6 s (12 atoms, 84 k-points) to 2.1 min (96 atoms, 1 k-point, spin-polarised, charged cell) on 4 vCPUs, summing to 8.5 min.", "Our DFT code, HSE06 single point with band energies (12 atoms, 60 k-points, bands at 3 k-points): 42 s on 16 vCPUs (Intel Xeon).", "Our DFT code, r²SCAN single point with band energies (12 atoms, 180 k-points, bands at 4 k-points): 26 s on 4 vCPUs (Intel Xeon 6975P-C).", "Our DFT code, r²SCAN DFPT Γ-point phonons, permittivity and Born charges with their ground state (12 atoms, 84 k-points, further k-points of its own for the field's response): 33 s on 4 vCPUs (AMD EPYC 9R45).", "pydefect, finite-size charge corrections, 50 runs: 2 to 6 s each on 4 vCPUs, summing to 2.1 min.", "Its runs, timed or not, include those on the perfect crystal, and any on an element, but not those behind its hull of competing phases."]}}